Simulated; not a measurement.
{"material": "amorphous SiTiO₄ on 4H-SiC", "family": "amorphous insulators on GaN and silicon carbide", "design": {"channel": "4H-SiC", "host": "Si", "guest": "Ti", "share": 0.5, "nitrogen": 0}, "what": "one cell of amorphous SiTiO₄", "formula": "Ti18O72Si18", "method": "Quenched from the melt with the learned potential PET-MAD, which also gave the vibrations, and relaxed with its cell in r²SCAN (our DFT code). The gap with vibrations is from one snapshot, so its difference from the gap at rest is noisy. A gap is at Γ. It passes over one filled level for every 20 anions, and up to as many empty ones that are spread over fewer than ten atoms. The optical permittivity is from r²SCAN in VASP.", "check_against_measurements": {"summary": "Barriers for holes were compared with 18 photoemission values from three groups, mostly of simple oxides on GaN. A change of insulator within one group's values was 0.63 eV off, against 1.03 eV for predicting no change, but among the metal oxides alone it was hardly better than predicting no change. Barriers for electrons failed the same check (1.6 eV off, no better than no change), and oxynitrides, the interface's own dipole and the other properties are unchecked.", "properties": {"barrier for holes": {"bar": "missed, with an error in a change of 0.63 eV, where 0.5 was allowed and predicting no change gives 1.03", "least_change_taken_as_resolved": "0.65 eV"}}, "failed": {"barrier for electrons": "an error in a change of 1.63 eV, against a bar of 0.50 and 1.60 for predicting no change"}}, "caveats": ["The hybrid's gaps of these glasses can miss those of real films by about 2 eV either way. Silica's is 9.9 eV against a measured 8.9 (Afanas'ev and Stesmans, 2000), and MgO's barriers on GaN are 2.3 eV for holes and 0.1 for electrons, against a measured 1.2 and 2.8 (Supardan and colleagues, 2019)."], "caution": "Some of these results are doubtful; see the notes after them.", "quench_ps": 13.8, "partly_crystallised": false, "density_g_cm3": 2.476, "optical_permittivity_zz": 2.861, "gap_ev": {"r2scan": 4.051, "hse06": 5.19, "dielectric_dependent_pbe0": 7.117, "dielectric_dependent_pbe0_with_vibrations": 6.755}, "cations": {"Si": {"anions_around": 4.0, "median_bond_angstrom": 1.62}, "Ti": {"anions_around": 4.5, "median_bond_angstrom": 1.832}}, "largest_force_left_ev_angstrom": 0.042, "structure_from_learned_potential": {"lattice_angstrom": [[11.881, 0.0, 0.0], [0.0, 11.881, 0.0], [0.0, 0.0, 11.881]], "sites_fractional": [["Ti", 0.2138, 0.2459, 0.1596], ["Si", 0.722, 0.9736, 0.2848], ["Ti", 0.2128, 0.047, 0.0094], ["O", 0.1464, 0.6084, 0.4223], ["Si", 0.888, 0.0205, 0.671], ["O", 0.1074, 0.5796, 0.1799], ["Si", 0.6892, 0.5258, 0.9212], ["O", 0.1822, 0.9146, 0.5043], ["O", 0.5362, 0.5385, 0.2249], ["O", 0.0686, 0.2908, 0.134], ["O", 0.4661, 0.847, 0.9678], ["Ti", 0.3937, 0.3913, 0.5212], ["O", 0.4781, 0.3899, 0.6471], ["O", 0.2391, 0.8937, 0.9686], ["O", 0.8279, 0.8983, 0.6882], ["O", 0.6146, 0.2175, 0.7893], ["O", 0.1486, 0.082, 0.1319], ["O", 0.794, 0.5886, 0.8604], ["Si", 0.5783, 0.6836, 0.491], ["Ti", 0.3284, 0.7715, 0.9456], ["Si", 0.6559, 0.5035, 0.1707], ["Si", 0.5187, 0.2074, 0.3311], ["O", 0.8747, 0.2753, 0.2424], ["O", 0.3449, 0.1197, 0.5655], ["Ti", 0.7335, 0.2303, 0.187], ["O", 0.4331, 0.0909, 0.7751], ["O", 0.5324, 0.0097, 0.5877], ["Si", 0.5923, 0.8723, 0.9116], ["Ti", 0.2639, 0.1949, 0.4573], ["O", 0.0157, 0.9671, 0.3707], ["O", 0.5237, 0.1547, 0.9776], ["O", 0.88, 0.8241, 0.466], ["O", 0.3786, 0.7066, 0.8118], ["O", 0.6563, 0.8657, 0.0332], ["O", 0.6082, 0.7783, 0.8138], ["Ti", 0.0862, 0.4112, 0.6353], ["O", 0.7246, 0.3936, 0.9209], ["Ti", 0.2462, 0.5463, 0.1374], ["O", 0.4931, 0.2131, 0.1948], ["Ti", 0.5348, 0.9537, 0.4447], ["Ti", 0.8329, 0.5419, 0.7191], ["O", 0.1866, 0.5302, 0.6272], ["O", 0.4002, 0.8817, 0.4552], ["O", 0.2875, 0.6494, 0.0244], ["O", 0.2523, 0.2207, 0.3019], ["Ti", 0.5378, 0.8742, 0.1341], ["Ti", 0.6179, 0.331, 0.6841], ["O", 0.641, 0.2547, 0.56], ["O", 0.4845, 0.0815, 0.3734], ["O", 0.5746, 0.5455, 0.8466], ["O", 0.8081, 0.6688, 0.6365], ["Ti", 0.0361, 0.61, 0.3182], ["O", 0.3232, 0.1655, 0.0557], ["O", 0.9034, 0.604, 0.4027], ["O", 0.6804, 0.602, 0.4561], ["O", 0.9375, 0.0787, 0.782], ["O", 0.6531, 0.226, 0.3431], ["O", 0.6113, 0.9947, 0.8555], ["O", 0.0942, 0.2807, 0.7188], ["O", 0.7834, 0.2198, 0.0419], ["O", 0.1304, 0.1279, 0.4712], ["Si", 0.4526, 0.1343, 0.091], ["O", 0.4911, 0.684, 0.388], ["O", 0.6656, 0.3693, 0.1632], ["Si", 0.2981, 0.858, 0.5453], ["Ti", 0.0264, 0.1954, 0.8242], ["Si", 0.4565, 0.6417, 0.2631], ["O", 0.3505, 0.5304, 0.4835], ["O", 0.0092, 0.7598, 0.2898], ["O", 0.667, 0.5651, 0.0492], ["O", 0.5277, 0.6494, 0.6131], ["O", 0.3412, 0.9201, 0.6609], ["O", 0.0232, 0.3765, 0.5028], ["Si", 0.2385, 0.601, 0.5232], ["Ti", 0.7364, 0.1563, 0.4895], ["Si", 0.9621, 0.3615, 0.1728], ["O", 0.7532, 0.5542, 0.2518], ["O", 0.7888, 0.0967, 0.6195], ["O", 0.7151, 0.0738, 0.1959], ["O", 0.2776, 0.7256, 0.5623], ["O", 0.8331, 0.899, 0.2664], ["O", 0.3294, 0.5973, 0.2553], ["O", 0.4537, 0.0032, 0.1283], ["O", 0.4432, 0.2954, 0.4069], ["O", 0.6073, 0.8957, 0.2767], ["O", 0.2544, 0.3271, 0.5354], ["Si", 0.4125, 0.0381, 0.6506], ["Si", 0.0799, 0.0024, 0.4847], ["Si", 0.5481, 0.1162, 0.8486], ["Ti", 0.7846, 0.8032, 0.5784], ["O", 0.7917, 0.4191, 0.4293], ["O", 0.2646, 0.3927, 0.1284], ["O", 0.9721, 0.4848, 0.7049], ["O", 0.9262, 0.2918, 0.8868], ["O", 0.8942, 0.4127, 0.067], ["O", 0.4676, 0.7477, 0.1767], ["Si", 0.7822, 0.5485, 0.3847], ["Si", 0.9369, 0.8592, 0.3452], ["O", 0.9955, 0.0016, 0.5895], ["O", 0.7304, 0.436, 0.6845], ["Si", 0.8312, 0.3286, 0.9754], ["O", 0.704, 0.0138, 0.4171], ["Ti", 0.5164, 0.6641, 0.7662], ["Ti", 0.9165, 0.3405, 0.4019], ["O", 0.6338, 0.8102, 0.5091], ["O", 0.9866, 0.439, 0.2834], ["O", 0.135, 0.1266, 0.9058], ["O", 0.8715, 0.2006, 0.4451]]}, "structure_after_r2scan": {"lattice_angstrom": [[12.048, 0.136, -0.107], [0.136, 11.785, 0.02], [-0.107, 0.02, 11.9]], "sites_fractional": [["Ti", 0.2173, 0.2476, 0.1613], ["Si", 0.7202, 0.9706, 0.2861], ["Ti", 0.2155, 0.0472, 0.0107], ["O", 0.1452, 0.6048, 0.4228], ["Si", 0.8967, 0.0169, 0.6701], ["O", 0.1091, 0.5794, 0.1821], ["Si", 0.6834, 0.5233, 0.921], ["O", 0.188, 0.9249, 0.4922], ["O", 0.5346, 0.5351, 0.2244], ["O", 0.0715, 0.288, 0.135], ["O", 0.463, 0.8444, 0.9685], ["Ti", 0.3957, 0.3909, 0.5167], ["O", 0.4797, 0.3849, 0.6443], ["O", 0.2399, 0.8938, 0.9659], ["O", 0.8374, 0.8955, 0.6898], ["O", 0.613, 0.2131, 0.7877], ["O", 0.1566, 0.0778, 0.1349], ["O", 0.7847, 0.5887, 0.8624], ["Si", 0.5819, 0.6842, 0.4918], ["Ti", 0.3276, 0.7694, 0.945], ["Si", 0.6534, 0.5036, 0.1704], ["Si", 0.5232, 0.2116, 0.3285], ["O", 0.8802, 0.2703, 0.2424], ["O", 0.3427, 0.12, 0.5598], ["Ti", 0.7393, 0.2281, 0.1878], ["O", 0.43, 0.0939, 0.7713], ["O", 0.531, 0.0096, 0.589], ["Si", 0.5865, 0.8678, 0.914], ["Ti", 0.2523, 0.1947, 0.4579], ["O", 0.0082, 0.9691, 0.3714], ["O", 0.5176, 0.159, 0.9742], ["O", 0.8818, 0.822, 0.4685], ["O", 0.3771, 0.7064, 0.8111], ["O", 0.6513, 0.8596, 0.0358], ["O", 0.6039, 0.7733, 0.817], ["Ti", 0.0802, 0.4201, 0.642], ["O", 0.7233, 0.3907, 0.9226], ["Ti", 0.2468, 0.5486, 0.1413], ["O", 0.4933, 0.2163, 0.1926], ["Ti", 0.5353, 0.9548, 0.4462], ["Ti", 0.8264, 0.5421, 0.7231], ["O", 0.1834, 0.534, 0.6296], ["O", 0.4027, 0.8826, 0.4533], ["O", 0.2889, 0.6484, 0.0269], ["O", 0.2577, 0.218, 0.3039], ["Ti", 0.536, 0.872, 0.1355], ["Ti", 0.6185, 0.3281, 0.6826], ["O", 0.6457, 0.2537, 0.5587], ["O", 0.4907, 0.0858, 0.3734], ["O", 0.5699, 0.5404, 0.8445], ["O", 0.8039, 0.6689, 0.6368], ["Ti", 0.0357, 0.6083, 0.3183], ["O", 0.3222, 0.169, 0.0561], ["O", 0.9028, 0.6027, 0.3989], ["O", 0.6849, 0.6034, 0.4572], ["O", 0.9465, 0.0787, 0.7795], ["O", 0.6568, 0.2253, 0.341], ["O", 0.6029, 0.9914, 0.8587], ["O", 0.0955, 0.2867, 0.7223], ["O", 0.7874, 0.2159, 0.0433], ["O", 0.1171, 0.1361, 0.4696], ["Si", 0.4521, 0.138, 0.089], ["O", 0.494, 0.6815, 0.3889], ["O", 0.6703, 0.3685, 0.164], ["Si", 0.2995, 0.8615, 0.539], ["Ti", 0.0276, 0.1987, 0.8242], ["Si", 0.4566, 0.6399, 0.2647], ["O", 0.3497, 0.5338, 0.4896], ["O", 0.0099, 0.7599, 0.2921], ["O", 0.6593, 0.5638, 0.0478], ["O", 0.5308, 0.6504, 0.612], ["O", 0.3416, 0.9212, 0.6565], ["O", 0.0186, 0.3821, 0.5096], ["Si", 0.2361, 0.6024, 0.5254], ["Ti", 0.7409, 0.1561, 0.4868], ["Si", 0.964, 0.3567, 0.1741], ["O", 0.7485, 0.5588, 0.2499], ["O", 0.7971, 0.0934, 0.6155], ["O", 0.7157, 0.072, 0.1967], ["O", 0.2729, 0.7299, 0.5583], ["O", 0.8296, 0.893, 0.2679], ["O", 0.3308, 0.5978, 0.2589], ["O", 0.4556, 0.0057, 0.1259], ["O", 0.4539, 0.3069, 0.4], ["O", 0.6071, 0.8953, 0.2765], ["O", 0.2573, 0.3301, 0.5278], ["Si", 0.4114, 0.0387, 0.6476], ["Si", 0.0779, 0.0057, 0.4818], ["Si", 0.5432, 0.1163, 0.8473], ["Ti", 0.7861, 0.8058, 0.5787], ["O", 0.7926, 0.4178, 0.4227], ["O", 0.2652, 0.3928, 0.1321], ["O", 0.9683, 0.4917, 0.7141], ["O", 0.9231, 0.2919, 0.8858], ["O", 0.894, 0.4092, 0.0684], ["O", 0.4656, 0.7468, 0.1787], ["Si", 0.7825, 0.5501, 0.3819], ["Si", 0.9348, 0.8579, 0.3479], ["O", 0.0032, 0.995, 0.5911], ["O", 0.7288, 0.4346, 0.6862], ["Si", 0.8312, 0.3256, 0.9767], ["O", 0.7059, 0.0112, 0.4182], ["Ti", 0.5128, 0.6626, 0.7647], ["Ti", 0.9188, 0.3399, 0.4032], ["O", 0.6344, 0.8121, 0.5087], ["O", 0.9884, 0.4354, 0.2838], ["O", 0.1353, 0.1336, 0.9114], ["O", 0.8742, 0.2001, 0.4444]]}, "notes_on_the_results": {"known_limit": "Against 12 measured cases on GaN and SiC, ten of this method's conduction edges were within about 0.8 eV, as often high as low. MgO's was about 3 eV too low, and that of an oxide of Al and Ti 1.5 eV too high. So a change in the barrier for electrons between insulators was no better than predicting none. "}, "run_times": ["r²SCAN and HSE06 on the channel's crystal in our DFT code (8 atoms): 8 s on 16 vCPUs (Intel Xeon).", "melt, quench and vibrations of the glass with PET-MAD, 6 runs (108 atoms): 1,523 to 1,794 s each on 4 vCPUs (AMD EPYC).", "r²SCAN relaxation of the glass in our DFT code, 6 runs (108 atoms): 120 to 545 s each on 16 vCPUs (AMD EPYC, Intel Xeon).", "levels of the glass in our DFT code, once with HSE06 and twice with dielectric-dependent PBE0, 6 runs (108 atoms): 301 to 599 s each on 16 vCPUs (AMD EPYC, Intel Xeon).", "melt and quench of the insulator on the channel with PET-MAD, 10 runs (282 atoms): 758 to 1,489 s each on 16 vCPUs (AMD EPYC, Intel Xeon).", "r²SCAN relaxation of the stack in our DFT code, 10 runs (378 atoms): 157 to 323 s each on 16 vCPUs (AMD EPYC, Intel Xeon)."]}